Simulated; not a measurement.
{"formula": "MgGa2TeO6", "space_group": "C2/c", "property": "elastic stiffness", "method": {"name": "r²SCAN, from the stresses under strains of about 1% with the atoms relaxed, at 0 K", "program": "dft", "known_error": "In our tests of r²SCAN on semiconductors and insulators without moments, the bulk modulus was typically 6% from the measured one (167 crystals), and the shear modulus 4%, mostly too high (57)."}, "notes": ["The constants are the independent ones, in Voigt's notation, with x along a and y in the plane of a and b.", "The first three moduli are a polycrystal's, as Hill's means of Reuss's and Voigt's bounds, and they give the sound speeds and the Debye temperature. The hydrostatic bulk modulus is a single crystal's, in the limit of zero pressure. The minimum conductivity is Cahill's estimate of what vibrations alone would carry in the same solid fully disordered, at high temperature, and isn't the crystal's.", "An elastically stable crystal can still have unstable vibrations.", "The values leave out spin–orbit coupling.", "The remaining notes are on the crystal's structure and ground state.", "The gap in r²SCAN is typically 20 to 30% too narrow, by our tests."], "structure": {"cell": {"a": 10.369, "b": 8.609, "c": 5.509, "beta": 103.03}, "sites": [["Mg", "4e", 0, 0.0926, 0.25], ["Ga", "8f", 0.2126, 0.4009, 0.2628], ["Te", "4e", 0, 0.7174, 0.25], ["O", "8f", 0.0994, 0.1075, 0.6406], ["O", "8f", 0.1173, 0.2358, 0.1021], ["O", "8f", 0.1658, 0.4303, 0.559]], "relaxed_in": "r²SCAN", "starting_structure": "a calculated one from the Alexandria database"}, "values": {"bulk_modulus_GPa": 108, "shear_modulus_GPa": 51.3, "young_modulus_GPa": 133, "poisson_ratio": 0.3, "elastically_stable": true, "elastic_constants_GPa": {"C11": 192, "C12": 96.2, "C13": 81.4, "C22": 140, "C23": 54.9, "C33": 222, "C44": 70.1, "C55": 55.5, "C66": 43.0, "C15": -2.1, "C25": 21.3, "C35": 15.2, "C46": 5.3}, "density_g_per_cm3": 5.37, "hydrostatic_bulk_modulus_GPa": 103, "bulk_modulus_bounds_GPa": [103, 113], "shear_modulus_bounds_GPa": [47.5, 55.1], "universal_anisotropy_index": 0.9, "bulk_over_shear_modulus": 2.11, "young_moduli_along_x_y_z_GPa": [110, 82.4, 182], "linear_compressibilities_along_x_y_z_per_TPa": [1.09, 5.7, 2.9], "longitudinal_sound_speed_km_per_s": 5.73, "transverse_sound_speed_km_per_s": 3.09, "mean_sound_speed_km_per_s": 3.45, "debye_temperature_K": 449, "minimum_lattice_thermal_conductivity_W_per_m_K": 1.3}, "ground_state": {"method": "r²SCAN", "program": "dft", "energy_above_hull_meV_per_atom": 57, "magnetic_order": "none"}, "run_times": {"this_property": ["r²SCAN relaxation in a fixed cell for the elastic constants, 9 runs (20 atoms, 90 k-points): from 11 s (2 steps) to 28 s (7 steps) on 16 vCPUs (AMD EPYC), summing to 3.1 min."]}}